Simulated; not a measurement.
{"subject": "A step of wet etching: the Al–O bond of Al(OH)₂(H₂O)–OSi(OH)₃, attacked in water by HF with H₃O⁺, with 3 further water molecules", "context": "The cluster is a free molecule that stands for one site of a silicate of Al, with no lattice to hold it. A metal starts with at most four neighbours here, fewer than it has in many solids, and so may react far more easily than its film. Its levels include its uptake of water, which is taken to be fast, so they aren't like for like with a nonmetal's. It can take up only the case's own few waters, which it shares with any second metal, so it may still have too few. The etchant is met in acidified HF. Clusters and etchants are crossed systematically, so this needn't be a workable etch, and one step's rate isn't a film's etch rate.", "cluster_smiles": "O[Si](O)(O)[O:2][Al:1]([OH])([OH])<-[OH2]", "etchant_smiles": "[FH:3].[OH3+]", "numbered_atoms": "1 is the centre, 2 leaves it, and 3 or an atom like it attacks. Protons on N, O, S and halogens are free to move, so the names are of the starting forms.", "total_charge": 1, "method": {"search": "A learned potential (OrbMol-v2), with a correction for the solvent that we fitted to DFT, searched at random for the complexes, intermediates and saddles, with protons passing directly or by way of the other molecules. It kept only paths on which the named etchant breaks the named bond, though a water may bind the centre too, and which leave the cluster's other bonds whole. So an attack by another of the molecules, on another bond or on a capping group may be faster. It also left out structures with a further bridge to a metal, which can be much lower. Most of that search ran on a quicker network that we taught to copy the potential, which then refined the lowest. A second search tried more of the waters on each metal, and other ways of sharing them and their protons, at the minima and saddles of the likelier paths, and a third did so again at those that then seemed to decide the barrier. DFT converged those that seemed clearly lower, and ωB97M-V chose among them. B3LYP-D4 binds each of a metal's ligands about 10 kJ/mol more weakly than ωB97M-V. That, and its liking for H₃O⁺, were then allowed for in choosing those forms, the paths and the side wells. All structures are closed shells, so no path by way of radicals, or of the solid's own electrons and holes, was searched.", "structures_and_vibrations": "B3LYP-D4 in PySCF, in a C-PCM continuum of water with SMD's radii (but at least 2 Å for metals), then converged the lowest candidates, followed each saddle downhill to both its ends by relaxations in short steps, and gave the vibrations, by differences of its forces. Its basis is def2-SVP on H to F, and def2-TZVP on heavier atoms without the main groups' f functions, with diffuse functions on N, chalcogens and halogens. Every structure, vibration and energy here is from DFT or beyond. ", "energies": "Final energies are single points by PySCF, in the def2-TZVPD basis with density fitting, in SMD's continuum of water at 25 °C, with SMD18's radii for Br and I and at least 2 Å for each metal. Elements past Kr have def2's scalar-relativistic core potentials, and there is no other relativity, no spin–orbit coupling and no counterpoise correction. The second continuum is C-PCM, with 1.2 times the van der Waals radii (1.32 Å for H, and at least 2.4 Å for metals) and no surface tensions. The values in a vacuum are on the same structures. There most ions with two or more negative charges don't bind their last electrons, which only the basis holds in. CCSD(T) is a composite estimate of its basis limit in a vacuum, with ωB97M-V's solvation energy added: Hartree–Fock in quadruple zeta, MP2's correlation extrapolated from triple and quadruple zeta (both by PySCF), and Psi4's DLPNO-CCSD(T) less its local MP2 in triple zeta, with its normal cut-offs, but for a tight one on pairs and looser ones on triples. The bases are jun-cc-pV(n+d)Z for H, B to F and Al to Cl, cc-pwCVnZ for the d block, and aug-cc-pwCVnZ less its highest diffuse shell for the heavier p block, with core potentials from Cu on. The d block's outer cores and the heavier p block's d shells are correlated, and other cores are frozen. On 14 small reactions of ours, the local approximation was 0.014 eV (0.6% of their mean size) from canonical CCSD(T) on average, and at most 0.04 eV (3%), and bound every complex a little too weakly.", "charges_and_bond_orders": "Charges, Wiberg's bond orders (both in intrinsic atomic orbitals) and frontier levels are ωB97M-V's in SMD. Atoms are numbered by their lines in that point's own structure, and angles are in degrees.", "free_energies": "A free energy adds to each method's energy the zero-point and thermal terms of a rigid rotor and harmonic oscillator, with Grimme's free-rotor entropy for soft modes, at 1 mol/L. Each state is the lowest arrangement that was found for it, with no symmetry number or entropy of conformers, so values are for one bond. Changes of conformer and of hydrogen bonds, the moves of protons away from an intermediate's centre or within the reactants' and products' complexes, and a metal's uptake of water are all taken to be fast.", "barriers_and_rates": "The barrier is the largest rise in free energy along the path, from the separate reactants, their complex, or any intermediate that is reached before that rise's top. B3LYP-D4, with estimated thermal terms, judges which minima off the path are so reached. But where such a minimum seemed deep enough to raise the barrier, and its way in lay within about 30 kJ/mol of that top, ωB97M-V at 25 °C settles it for all methods. Every method's barrier is along the path that is lowest by ωB97M-V, which needn't be its own lowest. Rates are Eyring's, with no tunnelling or recrossing. The continuum is that of pure water at 25 °C at every temperature, which is a rough stand-in for a hot or concentrated bath, and its own entropy is counted in the energy. Bringing molecules together costs a gas's entropy here, so a barrier from the separate reactants probably grows too fast with temperature, by roughly 15 kJ/mol in 100 K, and these rates give no reliable activation energy."}, "known_errors": "These calculations missed their check against measurements, in every method. On 31 measured rates of molecules in water, ωB97M-V's barriers are 13 kJ/mol (17%) off on average, which is over a hundredfold in rate. It orders 49 of 53 clearly different pairs of molecules' rates rightly, but its differences are about as far off as the measured ones are large. Against 19 etch rates of Si, Ge and their compounds, each taken as one site's barrier, it's 27 kJ/mol (30%) off, and orders only 16 of 21 clear pairs rightly, so it doesn't predict selectivities. Its 22 activation energies are 30 kJ/mol (51%) too low on average. No molecule tested an oxidation, fluoride's attack on Si, or any bond of Si or Ge but Si–O, and nothing tested HfO₂, ZrO₂, a low-k film or any III–V compound but AlN. For metals, ωB97M-V's barriers are 15 kJ/mol (29%) too low on average for eight exchanges on dissolved Al and Ga. Against nine etch rates of metals' oxides they are 44 (54%) too low, and order only 8 of 14 clear pairs rightly. In our own tests, three new searches in place of the one, with an earlier and less thorough way of following them up, moved 102 barriers by 4 kJ/mol (6%) on average, 13 of them by over 10, and by at most 26. Converging and vibrating the structures again in a triple-zeta basis on every atom moved 21 smaller cases' barriers by 1.2 kJ/mol (1.4%) on average, and by at most 4. The forces leave out the grid's response. Adding it, on a finer grid, moved 34 structures' free energies by 0.3 kJ/mol on average (0.4% of a typical barrier), and by at most 3.", "separate_reactants": {"about": "The zero of every level is the cluster alone at 1 mol/L, and the etchant together with its waters at 1 mol/L, each in the continuum. That leaves out the coming together of HF and H₃O⁺ from a dilute bath, whose free energy is +21 kJ/mol by ωB97M-V at 1 mol/L, from three waters round each. Its metal has taken up no more water there, so the other levels include any that it then binds.", "cluster": {"centre": "Al2", "centre's_charge": 1.58, "centre's_neighbours": [{"atoms": "Al2–O5", "group": "O(Si), which leaves", "length_ang": 1.746, "bond_order": 0.56, "charge": -1.08, "hydrogen_bonds_accepted": 0}, {"atoms": "Al2–O1", "group": "OH", "length_ang": 1.735, "bond_order": 0.66, "charge": -0.99, "hydrogen_bonds_accepted": 0, "angle_from_the_leaving_atom": 117}, {"atoms": "Al2–O3", "group": "OH", "length_ang": 1.735, "bond_order": 0.66, "charge": -0.99, "hydrogen_bonds_accepted": 0, "angle_from_the_leaving_atom": 111}, {"atoms": "Al2–O4", "group": "OH₂", "length_ang": 1.889, "bond_order": 0.37, "charge": -0.72, "hydrogen_bonds_accepted": 0, "angle_from_the_leaving_atom": 98}], "highest_filled_eV": -10.998, "lowest_empty_eV": 0.437}, "etchant_with_its_waters": {"molecules": "HF + H₃O⁺ + 3 H₂O", "highest_filled_eV": -12.274, "imaginary_modes_counted_as_real_per_cm": ["30i"]}}, "mechanism": "binding first: the metal takes a new group, beside its waters or in place of one, and the bond breaks afterwards", "lowest_path_found": [{"point": "the reactants' complex", "molecules": "AlSiH₁₃O₉²⁺ + F⁻ + 2 H₂O", "free_energy_at_25_C_kJ_per_mol": {"ωB97M-V": -66.5, "PBE0-D3(BJ)": -54.1, "r²SCAN-D4": -65.0, "LC-ωPBE-D3(BJ)": -61.4, "CCSD(T)": -61.0, "ωB97M-V in C-PCM": -72.5}, "energy_without_thermal_terms_by_ωB97M-V_kJ_per_mol": -155.5, "centre": "Al6", "centre's_charge": 1.49, "centre's_neighbours": [{"atoms": "Al6–O5", "group": "O(Si), which leaves", "length_ang": 1.782, "bond_order": 0.53, "charge": -1.08, "hydrogen_bonds_accepted": 0}, {"atoms": "Al6–O7", "group": "OH₂", "length_ang": 1.955, "bond_order": 0.35, "charge": -0.7, "hydrogen_bonds_accepted": 0, "angle_from_the_leaving_atom": 91}, {"atoms": "Al6–O8", "group": "OH₂", "length_ang": 1.972, "bond_order": 0.34, "charge": -0.7, "hydrogen_bonds_accepted": 0, "angle_from_the_leaving_atom": 91}, {"atoms": "Al6–O9", "group": "OH₂", "length_ang": 1.929, "bond_order": 0.37, "charge": -0.72, "hydrogen_bonds_accepted": 0, "angle_from_the_leaving_atom": 96}, {"atoms": "Al6–O11", "group": "OH₂", "length_ang": 1.952, "bond_order": 0.35, "charge": -0.71, "hydrogen_bonds_accepted": 0, "angle_from_the_leaving_atom": 175}, {"atoms": "Al6–O14", "group": "OH₂", "length_ang": 1.906, "bond_order": 0.39, "charge": -0.73, "hydrogen_bonds_accepted": 0, "angle_from_the_leaving_atom": 95}]}, {"point": "saddle 1", "what": "Between the two ends of its descents, Al6–F10 forms and H22 moves from F10 to O14.", "unstable_mode_per_cm": "79i", "that_mode_mostly_changes": ["Al6–F10"], "free_energy_at_25_C_kJ_per_mol": {"ωB97M-V": -13.4, "PBE0-D3(BJ)": -9.3, "r²SCAN-D4": -11.9, "LC-ωPBE-D3(BJ)": -6.8, "CCSD(T)": -11.5, "ωB97M-V in C-PCM": -18.0}, "energy_without_thermal_terms_by_ωB97M-V_kJ_per_mol": -88.4, "centre": "Al6", "centre's_charge": 1.56, "centre's_neighbours": [{"atoms": "Al6–O5", "group": "O(Si), which leaves", "length_ang": 1.721, "bond_order": 0.59, "charge": -1.06, "hydrogen_bonds_accepted": 0}, {"atoms": "Al6–O7", "group": "OH₂", "length_ang": 1.826, "bond_order": 0.43, "charge": -0.75, "hydrogen_bonds_accepted": 0, "angle_from_the_leaving_atom": 112}, {"atoms": "Al6–O8", "group": "OH", "length_ang": 1.724, "bond_order": 0.69, "charge": -0.98, "hydrogen_bonds_accepted": 0, "angle_from_the_leaving_atom": 126}, {"atoms": "Al6–O9", "group": "OH₂", "length_ang": 1.867, "bond_order": 0.39, "charge": -0.73, "hydrogen_bonds_accepted": 0, "angle_from_the_leaving_atom": 98}, {"atoms": "Al6–F10", "group": "FH", "length_ang": 2.506, "bond_order": 0.14, "charge": -0.51, "hydrogen_bonds_accepted": 0, "angle_from_the_leaving_atom": 83}], "other_changing_bonds": [{"atoms": "F10–H22", "length_ang": 1.006, "bond_order": 0.57}, {"atoms": "O14–H22", "length_ang": 1.439, "bond_order": 0.24}], "other_imaginary_modes_counted_as_real_per_cm": ["28i"]}, {"point": "intermediate 1", "what": "an intermediate with the bond whole, and a new group other than water on the metal", "molecules": "AlSiH₁₁O₈F⁺ + 3 H₂O", "free_energy_at_25_C_kJ_per_mol": {"ωB97M-V": -102.8, "PBE0-D3(BJ)": -86.9, "r²SCAN-D4": -95.9, "LC-ωPBE-D3(BJ)": -92.6, "CCSD(T)": -104.0, "ωB97M-V in C-PCM": -123.8}, "energy_without_thermal_terms_by_ωB97M-V_kJ_per_mol": -188.9, "centre": "Al6", "centre's_charge": 1.5, "centre's_neighbours": [{"atoms": "Al6–O5", "group": "O(Si), which leaves", "length_ang": 1.792, "bond_order": 0.49, "charge": -1.08, "hydrogen_bonds_accepted": 0}, {"atoms": "Al6–O7", "group": "OH₂", "length_ang": 1.959, "bond_order": 0.34, "charge": -0.71, "hydrogen_bonds_accepted": 0, "angle_from_the_leaving_atom": 90}, {"atoms": "Al6–O8", "group": "OH₂", "length_ang": 1.993, "bond_order": 0.33, "charge": -0.7, "hydrogen_bonds_accepted": 0, "angle_from_the_leaving_atom": 91}, {"atoms": "Al6–O9", "group": "OH₂", "length_ang": 1.945, "bond_order": 0.35, "charge": -0.72, "hydrogen_bonds_accepted": 0, "angle_from_the_leaving_atom": 90}, {"atoms": "Al6–F10", "group": "F", "length_ang": 1.749, "bond_order": 0.48, "charge": -0.69, "hydrogen_bonds_accepted": 0, "angle_from_the_leaving_atom": 178}, {"atoms": "Al6–O11", "group": "OH₂", "length_ang": 1.971, "bond_order": 0.34, "charge": -0.71, "hydrogen_bonds_accepted": 0, "angle_from_the_leaving_atom": 91}]}, {"point": "saddle 2", "what": "Between the two ends of its descents, H21 moves from O13 to O5 and H28 moves from O9 to O13.", "unstable_mode_per_cm": "739i", "that_mode_mostly_changes": ["O5–H21", "O13–H21"], "free_energy_at_25_C_kJ_per_mol": {"ωB97M-V": -60.3, "PBE0-D3(BJ)": -51.4, "r²SCAN-D4": -66.0, "LC-ωPBE-D3(BJ)": -55.2, "CCSD(T)": -55.4, "ωB97M-V in C-PCM": -74.6}, "energy_without_thermal_terms_by_ωB97M-V_kJ_per_mol": -135.0, "centre": "Al6", "centre's_charge": 1.49, "centre's_neighbours": [{"atoms": "Al6–O5", "group": "O(Si), which leaves", "length_ang": 1.917, "bond_order": 0.39, "charge": -0.95, "hydrogen_bonds_accepted": 1}, {"atoms": "Al6–O7", "group": "OH₂", "length_ang": 1.988, "bond_order": 0.33, "charge": -0.69, "hydrogen_bonds_accepted": 0, "angle_from_the_leaving_atom": 178}, {"atoms": "Al6–O8", "group": "OH₂", "length_ang": 1.946, "bond_order": 0.35, "charge": -0.72, "hydrogen_bonds_accepted": 0, "angle_from_the_leaving_atom": 91}, {"atoms": "Al6–O9", "group": "OH", "length_ang": 1.837, "bond_order": 0.48, "charge": -0.92, "hydrogen_bonds_accepted": 1, "angle_from_the_leaving_atom": 93}, {"atoms": "Al6–F10", "group": "F", "length_ang": 1.779, "bond_order": 0.45, "charge": -0.66, "hydrogen_bonds_accepted": 1, "angle_from_the_leaving_atom": 93}, {"atoms": "Al6–O11", "group": "OH₂", "length_ang": 1.973, "bond_order": 0.34, "charge": -0.7, "hydrogen_bonds_accepted": 0, "angle_from_the_leaving_atom": 91}], "other_changing_bonds": [{"atoms": "O5–H21", "length_ang": 1.232, "bond_order": 0.38}, {"atoms": "O9–H28", "length_ang": 1.47, "bond_order": 0.22}, {"atoms": "O13–H21", "length_ang": 1.188, "bond_order": 0.44}, {"atoms": "O13–H28", "length_ang": 1.054, "bond_order": 0.61}], "other_imaginary_modes_counted_as_real_per_cm": ["16i"]}, {"point": "intermediate 2", "what": "an intermediate with the bond whole, and a new group other than water on the metal", "molecules": "AlSiH₁₁O₈F⁺ + 3 H₂O", "free_energy_at_25_C_kJ_per_mol": {"ωB97M-V": -69.3, "PBE0-D3(BJ)": -56.5, "r²SCAN-D4": -67.7, "LC-ωPBE-D3(BJ)": -61.2, "CCSD(T)": -68.6, "ωB97M-V in C-PCM": -82.5}, "energy_without_thermal_terms_by_ωB97M-V_kJ_per_mol": -152.0, "centre": "Al6", "centre's_charge": 1.5, "centre's_neighbours": [{"atoms": "Al6–O5", "group": "OH(Si), which leaves", "length_ang": 1.997, "bond_order": 0.33, "charge": -0.86, "hydrogen_bonds_accepted": 0}, {"atoms": "Al6–O7", "group": "OH₂", "length_ang": 1.938, "bond_order": 0.36, "charge": -0.72, "hydrogen_bonds_accepted": 0, "angle_from_the_leaving_atom": 91}, {"atoms": "Al6–O8", "group": "OH₂", "length_ang": 1.985, "bond_order": 0.32, "charge": -0.69, "hydrogen_bonds_accepted": 0, "angle_from_the_leaving_atom": 176}, {"atoms": "Al6–O9", "group": "OH", "length_ang": 1.807, "bond_order": 0.51, "charge": -0.93, "hydrogen_bonds_accepted": 1, "angle_from_the_leaving_atom": 93}, {"atoms": "Al6–F10", "group": "F", "length_ang": 1.766, "bond_order": 0.46, "charge": -0.67, "hydrogen_bonds_accepted": 1, "angle_from_the_leaving_atom": 90}, {"atoms": "Al6–O11", "group": "OH₂", "length_ang": 1.955, "bond_order": 0.35, "charge": -0.71, "hydrogen_bonds_accepted": 0, "angle_from_the_leaving_atom": 90}]}, {"point": "saddle 3", "what": "Between the two ends of its descents, Al6–O5 breaks.", "unstable_mode_per_cm": "74i", "that_mode_mostly_changes": ["O5–Al6"], "free_energy_at_25_C_kJ_per_mol": {"ωB97M-V": -36.6, "PBE0-D3(BJ)": -26.1, "r²SCAN-D4": -34.5, "LC-ωPBE-D3(BJ)": -27.8, "CCSD(T)": -34.4, "ωB97M-V in C-PCM": -40.8}, "energy_without_thermal_terms_by_ωB97M-V_kJ_per_mol": -126.1, "centre": "Al6", "centre's_charge": 1.52, "centre's_neighbours": [{"atoms": "Al6–O5", "group": "OH(Si), which leaves", "length_ang": 2.536, "bond_order": 0.15, "charge": -0.86, "hydrogen_bonds_accepted": 1}, {"atoms": "Al6–O7", "group": "OH", "length_ang": 1.8, "bond_order": 0.54, "charge": -0.92, "hydrogen_bonds_accepted": 1, "angle_from_the_leaving_atom": 84}, {"atoms": "Al6–O8", "group": "OH₂", "length_ang": 1.918, "bond_order": 0.37, "charge": -0.71, "hydrogen_bonds_accepted": 0, "angle_from_the_leaving_atom": 79}, {"atoms": "Al6–O9", "group": "OH₂", "length_ang": 1.915, "bond_order": 0.37, "charge": -0.71, "hydrogen_bonds_accepted": 0, "angle_from_the_leaving_atom": 82}, {"atoms": "Al6–F10", "group": "F", "length_ang": 1.733, "bond_order": 0.52, "charge": -0.68, "hydrogen_bonds_accepted": 0, "angle_from_the_leaving_atom": 173}, {"atoms": "Al6–O11", "group": "OH₂", "length_ang": 1.935, "bond_order": 0.37, "charge": -0.72, "hydrogen_bonds_accepted": 0, "angle_from_the_leaving_atom": 85}]}, {"point": "the products' complex", "molecules": "AlH₉O₅F⁺ + SiH₄O₄ + 2 H₂O", "free_energy_at_25_C_kJ_per_mol": {"ωB97M-V": -77.2, "PBE0-D3(BJ)": -64.9, "r²SCAN-D4": -75.5, "LC-ωPBE-D3(BJ)": -68.8, "CCSD(T)": -78.4, "ωB97M-V in C-PCM": -89.8}, "energy_without_thermal_terms_by_ωB97M-V_kJ_per_mol": -158.5, "centre": "Al6", "centre's_charge": 1.51, "centre's_neighbours": [{"atoms": "Al6–O5", "group": "OH(Si), which leaves", "length_ang": 4.106, "bond_order": 0, "charge": -0.88, "hydrogen_bonds_accepted": 1}, {"atoms": "Al6–O7", "group": "OH₂", "length_ang": 1.957, "bond_order": 0.35, "charge": -0.71, "hydrogen_bonds_accepted": 0}, {"atoms": "Al6–O8", "group": "OH₂", "length_ang": 1.957, "bond_order": 0.34, "charge": -0.71, "hydrogen_bonds_accepted": 0}, {"atoms": "Al6–O9", "group": "OH", "length_ang": 1.808, "bond_order": 0.5, "charge": -0.91, "hydrogen_bonds_accepted": 1}, {"atoms": "Al6–F10", "group": "F", "length_ang": 1.752, "bond_order": 0.48, "charge": -0.7, "hydrogen_bonds_accepted": 0}, {"atoms": "Al6–O11", "group": "OH₂", "length_ang": 2.002, "bond_order": 0.32, "charge": -0.69, "hydrogen_bonds_accepted": 0}, {"atoms": "Al6–O13", "group": "OH₂", "length_ang": 1.95, "bond_order": 0.35, "charge": -0.72, "hydrogen_bonds_accepted": 0}]}], "barrier": {"at_25_C_kJ_per_mol": {"ωB97M-V": 66.2, "PBE0-D3(BJ)": 60.8, "r²SCAN-D4": 61.3, "LC-ωPBE-D3(BJ)": 64.9, "CCSD(T)": 69.6, "ωB97M-V in C-PCM": 83.0}, "range_over_the_methods_kJ_per_mol": 22.2, "that_range_as_percent_of_ωB97M-V's_barrier": 34, "by_ωB97M-V_it_runs": "from intermediate 1 to saddle 3", "its_parts_by_ωB97M-V_kJ_per_mol": {"energy_in_a_vacuum": 136.8, "the_continuum": -74.0, "zero_point_energy": -0.6, "thermal_enthalpy": -4.2, "minus_T_times_entropy": 8.3}, "the_same_rise_by_the_structures'_B3LYP-D4_kJ_per_mol": 62.2}, "rates": [{"celsius": 25, "barrier_by_ωB97M-V_kJ_per_mol": 66.2, "log10_of_the_rate_per_second_with_1_mol_per_L_of_etchant_with_its_parts_together": {"ωB97M-V": 1.2, "PBE0-D3(BJ)": 2.1, "r²SCAN-D4": 2.0, "LC-ωPBE-D3(BJ)": 1.4, "CCSD(T)": 0.6, "ωB97M-V in C-PCM": -1.7}}, {"celsius": 80, "barrier_by_ωB97M-V_kJ_per_mol": 67.7, "log10_of_the_rate_per_second_with_1_mol_per_L_of_etchant_with_its_parts_together": {"ωB97M-V": 2.8, "PBE0-D3(BJ)": 3.6, "r²SCAN-D4": 3.6, "LC-ωPBE-D3(BJ)": 3.0, "CCSD(T)": 2.3, "ωB97M-V in C-PCM": 0.4}}], "net_reaction": {"about": "That bond's reaction with the neutral reagent, between separate molecules in the continuum with no explicit water, each at 1 mol/L but for water, which is pure. Against eight measured equilibria, ωB97M-V's net reactions are 28 kJ/mol (109%) too favourable for the four in which HF replaces a borate's OH, and 6 (47%) off on average for the rest. Against the NBS tables (Wagman et al., J. Phys. Chem. Ref. Data 11, Suppl. 2, 1982), ωB97M-V in SMD hydrates a lone HF 14 kJ/mol (43%) too weakly, and a water 4 kJ/mol (16%) too strongly, which by itself makes the side with HF too high.", "smiles": "F + [OH][Al]([OH])(<-[OH2])[O][Si](O)(O)O >> O[Si](O)(O)O + [OH][Al]([OH])(<-[OH2])[F]", "free_energy_at_25_C_kJ_per_mol": {"ωB97M-V": -40.3, "PBE0-D3(BJ)": -37.3, "r²SCAN-D4": -40.5, "LC-ωPBE-D3(BJ)": -38.7, "CCSD(T)": -40.1, "ωB97M-V in C-PCM": -31.5}, "energy_without_thermal_terms_by_ωB97M-V_kJ_per_mol": -26.8}, "other_saddles_or_held_points": {"about": "These are the structures' own B3LYP-D4 energies, with no thermal terms, above the reactants' complex. None is on the paths above.", "list": [{"between": ["the products' complex", "intermediate 1"], "is_a_saddle": true, "energy_kJ_per_mol": 56.7, "changing_bonds_ang": ["O–Al 2.15", "O–H 1.14", "O–H 1.31"]}, {"between": ["the reactants' complex", "intermediate 2"], "is_a_saddle": true, "energy_kJ_per_mol": 66.7, "changing_bonds_ang": ["Al–F 2.64", "F–H 1.03", "O–H 1.38"]}]}, "starts_in_the_search": 10889, "series": ["M(OH)₂(H₂O)–OSi(OH)₃, in which what changes is the element M", "Al(OH)₂(H₂O)–OSi(OH)₃ with each etchant"], "structures_ang": {"the separate cluster": ["O 0.134 1.216 2.750", "Al 0.740 0.417 1.334", "O 2.472 0.324 1.316", "O 0.028 -1.332 1.302", "O 0.112 0.955 -0.204", "Si -0.574 0.390 -1.535", "O 0.335 0.539 -2.889", "O -0.872 -1.205 -1.175", "O -1.940 1.174 -1.977", "H -0.822 1.285 2.871", "H 2.945 0.291 2.158", "H -0.344 -1.583 0.410", "H 0.518 -2.089 1.665", "H 1.223 0.153 -2.888", "H -1.303 -1.795 -1.811", "H -2.653 1.261 -1.327"], "the reactants' complex": ["O 1.262 -1.875 2.081", "Si 1.858 -0.346 1.812", "O 3.323 -0.368 1.089", "O 2.058 0.304 3.310", "O 0.739 0.362 0.922", "Al -0.516 0.003 -0.292", "O -1.875 0.912 0.779", "O -0.957 -1.701 0.597", "O -0.288 1.635 -1.295", "F 3.047 -0.218 -1.480", "O -1.963 -0.494 -1.504", "O -4.168 -0.271 0.001", "O 2.191 2.217 -1.805", "O 0.679 -0.881 -1.486", "H 1.785 -2.544 2.546", "H 3.301 -0.326 0.091", "H -4.951 0.230 -0.279", "H -2.807 0.584 0.708", "H -0.221 -2.011 1.187", "H 0.671 1.915 -1.484", "H -0.756 2.415 -0.958", "H -1.663 1.008 1.722", "H -2.879 -0.506 -1.117", "H 2.579 2.791 -1.126", "H -1.220 -2.453 0.043", "H 2.603 1.101 3.391", "H -4.508 -1.052 0.468", "H 2.620 1.326 -1.677", "H -2.015 -0.008 -2.343", "H 1.681 -0.623 -1.523", "H 0.392 -1.126 -2.379"], "saddle 1": ["O -0.209 0.285 3.164", "Si 1.030 -0.076 2.161", "O 1.630 1.309 1.443", "O 2.142 -0.719 3.175", "O 0.616 -1.014 0.944", "Al 0.164 -1.458 -0.657", "O -0.555 -0.058 -1.584", "O -0.367 -3.018 -1.161", "O 1.866 -1.454 -1.426", "F -2.141 -1.377 0.321", "O -2.890 -0.271 -2.701", "O -0.453 2.176 -0.218", "O 3.125 0.709 -0.838", "O -2.267 0.848 1.323", "H -1.045 0.534 2.718", "H 1.992 2.001 2.019", "H 3.006 -0.972 2.816", "H -0.516 0.849 -1.147", "H -1.263 -3.297 -0.929", "H 1.966 -1.675 -2.366", "H 2.432 -0.622 -1.233", "H -2.240 -0.463 0.728", "H -1.462 -0.157 -2.024", "H -2.844 -0.608 -3.611", "H -3.438 -0.916 -2.225", "H 0.366 2.097 0.321", "H -0.440 3.055 -0.627", "H 2.677 1.006 -0.012", "H 4.056 0.587 -0.596", "H -3.155 1.209 1.476", "H -1.783 1.490 0.746"], "intermediate 1": ["O 1.638 1.302 1.923", "Si 0.416 0.197 1.790", "O 0.860 -1.139 2.626", "O -0.980 0.833 2.434", "O 0.141 -0.046 0.252", "Al -1.077 -0.016 -1.062", "O -1.711 -1.791 -0.526", "O -2.412 0.833 0.150", "O 0.237 -0.772 -2.281", "F -2.293 -0.028 -2.320", "O -0.513 1.790 -1.614", "O -0.424 -3.240 1.358", "O 2.621 0.312 -2.108", "O 1.851 2.469 -0.561", "H 1.882 1.663 2.789", "H 0.435 -1.970 2.309", "H -1.182 0.732 3.376", "H -1.216 -2.355 0.127", "H -3.317 0.484 0.131", "H -0.013 -0.773 -3.218", "H 3.256 -0.235 -1.620", "H -2.126 -2.374 -1.179", "H -1.171 2.499 -1.555", "H 0.331 2.134 -1.208", "H -2.129 0.874 1.098", "H 0.202 -3.891 0.998", "H -1.053 -3.762 1.883", "H 1.172 -0.397 -2.225", "H 2.467 1.103 -1.539", "H 2.237 3.356 -0.618", "H 1.872 2.208 0.389"], "saddle 2": ["O 1.981 1.386 2.027", "Si 0.727 0.352 1.873", "O 1.079 -1.000 2.745", "O -0.653 1.067 2.383", "O 0.539 -0.151 0.335", "Al -0.945 -0.170 -0.878", "O -2.519 -0.140 -2.092", "O -1.163 -2.090 -0.649", "O 0.122 -0.494 -2.337", "F -2.126 0.083 0.429", "O -0.793 1.782 -1.122", "O -0.428 -3.105 1.666", "O 2.265 -0.867 -1.163", "O 1.365 3.063 -0.114", "H 1.937 2.129 1.384", "H 1.169 -0.946 3.709", "H -1.428 0.802 1.835", "H -2.392 0.124 -3.018", "H -0.746 -2.639 -1.331", "H 0.149 0.208 -3.002", "H 1.523 -0.544 -0.293", "H -3.333 0.290 -1.783", "H -1.560 2.310 -0.847", "H 0.012 2.252 -0.769", "H -0.899 -2.482 0.242", "H 0.111 -2.436 2.144", "H -1.182 -3.287 2.248", "H 1.483 -0.787 -1.865", "H 2.479 -1.810 -1.069", "H 1.148 3.989 0.085", "H 2.081 3.111 -0.770"], "intermediate 2": ["O 1.748 -1.490 2.463", "Si 1.066 -0.190 1.760", "O -0.421 -0.008 2.387", "O 2.074 1.073 1.936", "O 0.791 -0.451 0.130", "Al -0.784 -0.062 -1.034", "O -1.596 -1.753 -0.548", "O -2.263 0.322 -2.301", "O -1.681 0.746 0.311", "F 0.030 -0.868 -2.379", "O 0.047 1.620 -1.582", "O -1.945 -2.330 1.998", "O 2.591 -1.128 -1.608", "O 1.266 3.103 0.295", "H 2.713 -1.556 2.519", "H -1.050 0.378 1.674", "H 1.865 1.876 1.397", "H -1.208 -2.539 -0.963", "H -2.335 -0.235 -3.094", "H -1.790 1.703 0.240", "H 1.582 -0.737 -0.437", "H -1.775 -1.987 0.416", "H 0.497 2.191 -0.899", "H 0.641 1.574 -2.348", "H -3.157 0.395 -1.928", "H -1.463 -1.565 2.382", "H -2.860 -2.239 2.307", "H 1.835 -1.204 -2.227", "H 2.954 -2.024 -1.530", "H 0.655 3.720 0.732", "H 1.972 3.662 -0.071"], "saddle 3": ["O -1.487 0.111 -2.430", "Si 0.060 0.540 -2.073", "O 1.191 -0.519 -2.522", "O 0.285 1.990 -2.796", "O 0.116 0.614 -0.423", "Al 0.996 -1.239 1.067", "O 1.922 -1.730 -0.396", "O -0.229 -0.373 2.262", "O -0.539 -2.149 0.370", "F 1.478 -2.428 2.232", "O 2.289 0.079 1.646", "O -2.062 1.063 1.081", "O -2.841 -1.066 -0.350", "O 1.839 2.519 0.837", "H -1.822 0.212 -3.334", "H 1.544 -1.075 -1.739", "H 1.188 2.329 -2.888", "H 1.406 3.109 1.474", "H -0.984 0.204 1.941", "H -1.440 -1.750 0.173", "H -0.341 -2.759 -0.359", "H -0.691 0.961 0.034", "H 2.158 1.052 1.407", "H 3.220 -0.128 1.465", "H 0.159 0.068 3.036", "H -2.589 1.807 1.409", "H -2.668 0.408 0.665", "H -3.606 -1.640 -0.506", "H -2.559 -0.717 -1.226", "H 1.122 2.191 0.261", "H 2.885 -1.683 -0.318"], "the products' complex": ["O 1.648 -0.681 3.931", "Si 1.257 -0.157 2.435", "O -0.349 -0.178 2.206", "O 1.944 1.316 2.343", "O 1.855 -1.144 1.242", "Al -0.835 0.014 -1.635", "O 0.617 -1.191 -1.115", "O 0.487 1.358 -2.160", "O -1.002 0.796 -0.013", "F -0.784 -0.661 -3.251", "O -2.289 1.206 -2.323", "O -1.754 -2.365 1.288", "O -2.144 -1.327 -1.097", "O 2.056 2.370 -0.208", "H 1.289 -1.526 4.242", "H -0.655 0.239 1.300", "H 1.992 1.734 1.449", "H 1.065 -1.168 -0.226", "H 1.092 1.726 -1.458", "H -0.858 1.750 0.025", "H 2.816 -1.237 1.142", "H 0.517 -2.124 -1.357", "H -2.983 1.473 -1.698", "H -2.737 0.931 -3.140", "H 1.029 1.162 -2.939", "H -1.254 -1.659 1.762", "H -2.561 -2.503 1.807", "H -2.038 -1.743 -0.184", "H -2.270 -2.054 -1.727", "H 1.865 3.321 -0.154", "H 2.986 2.321 -0.485"]}, "run_times": ["search by a learned potential (OrbMol-v2) plus a model of solvation (31 atoms): 1,039 s on 32 vCPUs (AMD EPYC).", "convergence of saddles, with the descents to their ends, by B3LYP-D4 in C-PCM water, in PySCF, 7 runs (31 atoms): 625 to 1,488 s each on 16 vCPUs (AMD EPYC, Intel Xeon).", "relaxation of the lowest candidates by B3LYP-D4 in C-PCM water, in PySCF, 6 runs (31 atoms): 336 to 793 s each on 16 vCPUs (AMD EPYC, Intel Xeon).", "search by a learned potential (OrbMol-v2) plus a model of solvation, 5 runs (15 to 31 atoms): 200 to 1,489 s each on 16 vCPUs (AMD EPYC, Intel Xeon).", "vibrations by B3LYP-D4 in C-PCM water, in PySCF, 8 runs (31 atoms): 792 to 1,129 s each on 32 vCPUs (AMD EPYC, Intel Xeon).", "def2-TZVPD single points in PySCF, in four functionals in SMD water, and in ωB97M-V also in C-PCM and a vacuum, 13 runs (31 atoms): 763 to 985 s each on 8 vCPUs (AMD EPYC, Intel Xeon).", "relaxation of the lowest candidates by B3LYP-D4 in C-PCM water, in PySCF (16 atoms): 190 s on 8 vCPUs (AMD EPYC).", "vibrations by B3LYP-D4 in C-PCM water, in PySCF (16 atoms): 237 s on 16 vCPUs (AMD EPYC).", "relaxation of the lowest candidates by B3LYP-D4 in C-PCM water, in PySCF, 8 runs (2 to 15 atoms): 12 to 165 s each on 4 vCPUs (AMD EPYC, Intel Xeon).", "vibrations by B3LYP-D4 in C-PCM water, in PySCF, 4 runs (2 to 15 atoms): 7 to 311 s each on 4 vCPUs (AMD EPYC).", "search by a learned potential (OrbMol-v2) plus a model of solvation, 3 runs (2 to 9 atoms): 11 to 208 s each on 4 vCPUs (AMD EPYC).", "def2-TZVPD single points in PySCF, in four functionals in SMD water, and in ωB97M-V also in C-PCM and a vacuum, 5 runs (2 to 16 atoms): 11 to 324 s each on 4 vCPUs (AMD EPYC, Intel Xeon)."]}